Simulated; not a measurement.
{"formula": "FeCo", "space_group": "Pm-3m", "property": "dilute substitutional solute", "of": {"solute": "Nb"}, "method": {"name": "r²SCAN supercell, relaxed in a fixed cell and corrected for its strain", "program": "dft", "known_error": "In pure non-magnetic metals, plain r²SCAN missed 22 measured heats of solution by 0.13 eV on average and up to 0.5, 32 changes of volume by 0.6 Å³ and up to 3.8, with transition metals' the worst, and 18 bindings with a vacancy by 0.07 eV and up to 0.2, and all three heats at saturation were 0.3 to 0.7 eV too high; no compound was checked; no magnet was checked in this functional."}, "notes": ["Those differ slightly, which adds to the error of any difference between the runs, and can by itself fail a check.", "One atom of Nb took the place of one of Fe or Co in a ferromagnetic supercell of 64 atoms that repeats every 9.8 Å, and the atoms were relaxed in the fixed cell. Each of two unlike sites was calculated.", "No site between the atoms was calculated. Each relaxation kept its starting symmetry, so a lower form with less would have been missed. Zero-point motion and the entropy of vibrations are left out.", "The remaining notes are on the crystal's structure and ground state.", "r²SCAN can give a metal moments that are too large, or that the real one lacks, and can choose the wrong order."], "values": {"replaces": "Fe", "heat_of_solution_from_its_element_eV": 0.54, "chemical_potential_of_the_replaced_atom_for_that_heat_from_its_element_eV": -0.43, "heat_of_solution_at_saturation_eV": 0.79, "change_of_volume_Å3_per_solute_atom": 6.5, "solute_moment_μB": -0.2}, "structure": {"cell": {"a": 2.838}, "sites": [["Fe", "1a", 0, 0, 0], ["Co", "1b", 0.5, 0.5, 0.5]], "relaxed_in": "r²SCAN", "starting_structure": "a measured one from the Crystallography Open Database"}, "ground_state": {"method": "r²SCAN", "program": "dft", "energy_above_hull_meV_per_atom": 0, "magnetic_order": "ferromagnetic"}, "notes_on_the_results": {"notes": ["Its heat of solution on Fe is 0.54 eV, counted from bcc Nb (space group Im-3m). That is for the growth of the host that favours the solute most, with a chemical potential, counted from the element at 0 K, of −0.43 eV for Fe, in equilibrium with solid Fe₃Co₄ from Alexandria. It would be 1.15 eV on Co, in the growth that favours each. At saturation the heat on Fe is 0.79 eV, with chemical potentials, counted from the elements at 0 K, of −0.25 eV for Nb and −0.43 eV for Fe, in equilibrium with solid NbCo from the Materials Project. The higher that is, the less dissolves.", "Relaxing moves the nearest atoms: 8 Co by 0.05 Å outwards on average; 6 Fe by 0.03 Å outwards on average. By the cell's stress and the host's bulk modulus, each atom of Nb would swell the crystal by 6.5 Å³, or 57% of a mean atom's volume. For the fixed cell's strain, 0.02 eV has been taken off its energy there. The Nb has a moment of 0.20 μB, against the host's. It changes the crystal's net moment by −4.16 μB."]}, "run_times": {"this_property": ["Choice of a supercell: 4 s on 16 vCPUs (AMD EPYC).", "r²SCAN single point, 3 runs (2 atoms, 6,912 k-points, spin-polarised): 5 to 9 s each on 4 vCPUs (AMD EPYC), summing to 22 s.", "r²SCAN single point, 5 runs (64 atoms, spin-polarised): from 25 s (3×3×3 k-mesh) to 2.0 min (6×6×6 k-mesh) on 16 vCPUs (AMD EPYC), summing to 5.3 min.", "r²SCAN relaxation in a fixed cell, 4 runs (64 atoms, 3×3×3 k-mesh, spin-polarised): from 34 s (4 steps) to 47 s (5 steps) on 16 vCPUs (AMD EPYC), summing to 2.6 min.", "r²SCAN single point (64 atoms, 3×3×3 k-mesh, spin-polarised): 59 s on 16 vCPUs (AMD EPYC).", "Together these used 2.4 vCPU-hours.", "Its runs, timed or not, include those on the perfect crystal, but not any shared ones behind its elements' energies and its competing phases."]}}